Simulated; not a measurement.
{"formula": "Hg3Se2Br2", "space_group": "C2/m", "property": "the gap in a hybrid made for molecules, with unscreened exchange at long range", "method": {"name": "a long-range corrected hybrid, starting from the crystal as relaxed in r²SCAN+rVV10", "program": "dft", "settings": {"hybrid": "LC-wPBE"}, "run_in": "LC-ωPBE", "as_run": ["The DFT code calculated the crystal as relaxed in r²SCAN+rVV10, with no atom moved, in LC-ωPBE, which has no exact exchange at short range and 100% at long range, on PBE."], "in_general": "CAM-B3LYP (Yanai et al., 2004) and LC-ωPBE (Vydrov and Scuseria, 2006) lack a crystal's screening. Spin–orbit coupling and zero-point motion are left out. Allowing for those, in our tests CAM-B3LYP's gaps were 1 to 3 eV too wide in semiconductors and main-group oxides, and LC-ωPBE's 4 to 5, reaching 5 and 7 with partly filled d shells. CAM-B3LYP was within about 1 eV in alkali halides and alkaline-earth fluorides. The DFT code gives the levels and the moments. Our own scripts find the band edges, taking levels between the k-mesh's points from a like hybrid of shorter range."}, "notes": ["The DFT code calculated the crystal as relaxed in r²SCAN+rVV10, with no atom moved, in LC-ωPBE, which has no exact exchange at short range and 100% at long range, on PBE."], "structure": {"cell": {"a": 17.515, "b": 9.339, "c": 9.889, "beta": 90.53}, "sites": [["Hg", "4e", 0.25, 0.25, 0], ["Hg", "4g", 0, 0.2382, 0], ["Hg", "4i", 0.2262, 0, 0.2842], ["Hg", "4i", 0.4723, 0, 0.7263], ["Hg", "8j", 0.1231, 0.224, 0.7044], ["Se", "8j", 0.0202, 0.232, 0.2535], ["Se", "8j", 0.2334, 0.268, 0.2538], ["Br", "4i", 0.1173, 0, 0.5057], ["Br", "4i", 0.1272, 0, 0.9764], ["Br", "4i", 0.3762, 0, 0.4718], ["Br", "4i", 0.3768, 0, 0.0259]], "relaxed_in": "r²SCAN+rVV10", "starting_structure": "a measured one from the Crystallography Open Database"}, "values": {"band_gap_by_LC-ωPBE_in_eV": 7.0}, "notes_on_the_results": {"notes": ["Band gap (LC-ωPBE): 7.00 eV, indirect, from the zone-boundary point k = (1, 0, 0) to Γ. The least direct gap is 7.16 eV, at Γ. r²SCAN+rVV10's own gap is 1.75 eV, and its least direct gap is 1.85 eV. Here k is in the reciprocal axes of the conventional cell."]}, "run_times": {"this_calculation": ["LC-ωPBE single point (28 atoms, 15 k-points): 3.3 min on 32 vCPUs (AMD EPYC).", "The DFT code, double-range-separated hybrid single point with band energies (28 atoms, 15 k-points, bands at 5 k-points): 11 min on 32 vCPUs (Intel Xeon).", "Together these used 7.8 vCPU-hours."]}}